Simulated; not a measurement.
{"formula": "AcMn2SnO6", "space_group": "P1", "property": "magnetic ground state among collinear orders", "method": {"name": "r²SCAN+U (U = 1.7 eV on Mn)", "program": "dft", "known_error": "On oxides and halides with a U in our tests, it told rightly whether a magnet has a net moment or is an antiferromagnet in 158 of 184, missed measured ordered moments by 0.3 μB on average, and gave an order to 10 of 11 that really have none."}, "notes": ["The moments are spins alone, and a site's is that within a sphere whose radius is about 0.4 of its atom's shortest bond.", "A label such as Mn1 counts that element's sites, in the structure's order.", "The values with spin–orbit coupling rest on a further run, with no atom moved and the spins started along c. All the others leave it out.", "In our tests on oxides, the gap in r²SCAN with a U missed measured ones by 0.5 eV on average, and was about as often too wide as too narrow."], "caution": "Some of these results are doubtful; see the notes after them.", "structure": {"cell": {"a": 5.395, "b": 5.483, "c": 5.827, "alpha": 62.27, "beta": 89.67, "gamma": 61.85}, "sites": [["Mn", "1a", 0, 0, 0], ["Mn", "1a", 0.4945, 0.0245, 0.449], ["Ac", "1a", 0.2298, 0.5427, 0.6704], ["Sn", "1a", 0.7014, 0.6059, 0.0771], ["O", "1a", 0.0939, 0.1458, 0.2339], ["O", "1a", 0.2879, 0.0231, 0.8013], ["O", "1a", 0.43, 0.4829, 0.274], ["O", "1a", 0.684, 0.5121, 0.7714], ["O", "1a", 0.7888, 0.8279, 0.2505], ["O", "1a", 0.8467, 0.8903, 0.7965]], "relaxed_in": "r²SCAN+U (U = 1.7 eV on Mn)", "starting_structure": "a calculated one from the Alexandria database"}, "values": {"magnetic_order": "antiferromagnetic", "kind_of_order_is_decided_in_this_method": true, "net_moment_μB_per_formula_unit": 0.0, "site_moments_μB": {"Mn1": [3.38, -3.38], "Mn2": [4.08, -4.08], "O4": [0.05, -0.05]}, "with_spin_orbit": {"sizes_of_spin_moments_μB": {"Mn": {"from": 3.38, "to": 4.08}}}, "without_it_on_the_same_k_points": {"sizes_of_spin_moments_μB": {"Mn": {"from": 3.38, "to": 4.08}}}, "list_of_orders": [{"order": "the ground state's order (spins opposed in none of the Mn1–Mn2 pairs at 3.77 Å, none at 3.84 Å, all at 4.02 Å and all at 4.26 Å)", "energy_meV_per_magnetic_atom": -15.3}, {"order": "spins opposed in all of the Mn1–Mn2 pairs at 3.77 Å, all at 3.84 Å, none at 4.02 Å and all at 4.26 Å", "energy_meV_per_magnetic_atom": -5.0}, {"order": "spins opposed in all of the Mn1–Mn2 pairs at 3.77 Å, none at 3.84 Å, all at 4.02 Å and all at 4.26 Å", "energy_meV_per_magnetic_atom": -4.0}, {"order": "spins opposed in all of the Mn1–Mn2 pairs at 3.77 Å, all at 3.84 Å, all at 4.02 Å and none at 4.26 Å", "energy_meV_per_magnetic_atom": -2.4}, {"order": "parallel spins", "energy_meV_per_magnetic_atom": 0}, {"order": "spins opposed in all of the Mn1–Mn2 pairs at 3.77 Å, all at 3.84 Å, all at 4.02 Å and all at 4.26 Å", "energy_meV_per_magnetic_atom": 15.4}]}, "ground_state": {"method": "r²SCAN+U", "program": "dft", "energy_above_hull_meV_per_atom": 93}, "notes_on_the_results": {"notes": ["By their coarse meshes of k-points, the list's energies can be several meV off.", "Spins are parallel out to 3.84 Å, and opposed in all of the Mn1–Mn2 pairs at 4.02 Å and in none at 4.14 Å. The spins form alternating (010) layers, 4.1 Å apart. The pairs that O bridges at over 140° are Mn–O–Mn at 4.14 Å (152°) and 4.16 Å (153°), all parallel; and Mn–O–Mn at 4.26 Å (157°), all opposed.", "This is the lowest state found from 16 collinear starts. The list's distances and energies, per Mn, are from rougher runs with fewer k-points, on the structure relaxed from parallel spins. With the two compared states relaxed and with the full k-points, this state lies 15.5 meV per Mn below parallel spins. The list leaves out further states, from +2.0 up.", "The electrons with a U may settle in several states, and this is the lowest that a search found in this cell."]}}